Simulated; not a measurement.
{"formula": "CaNi2In3", "space_group": "Cmcm", "property": "electric field gradients and quadrupole couplings", "method": {"name": "r²SCAN", "program": "our DFT code", "known_error": "In our tests on 74 crystals, 83 quadrupole couplings of various elements lay typically 10% from the measured ones, and within 25% four times in five, though small ones can be far off."}, "notes": ["The gradients are for atoms at rest. Vzz is the tensor's principal value of largest size. A coupling is the size of eQVzz/h, for the isotope's tabulated quadrupole moment Q (Stone, IAEA, INDC(NDS)-0833, 2021). A site's number counts its element's sites in the structure's order.", "Spin–orbit coupling is left out, which can move the gradients at and beside In. In our tests it moved some heavy elements' by next to nothing, and Bi's in Bi₂Se₃ by over half.", "The gradient at Ni is less sure than the known error says. In our repeats of gradients over 0.3 × 10²¹ V/m² that passed our other checks, our DFT code's and VASP's sizes differed by over a quarter at 17 of 48 sites of Ni and 12 of 44 of Ir, against 4% of all others."], "caution": "Some of these results are doubtful; see the notes after them.", "values": {"sites": {"Ca": {"Vzz_1e21_V_per_m2": -2.99, "asymmetry": 0.18, "isotope": "43Ca", "quadrupole_coupling_size_MHz": 2.95, "highest_NQR_line_MHz": 0.63}, "Ni": {"Vzz_1e21_V_per_m2": 1.03, "asymmetry": 0.01, "isotope": "61Ni", "quadrupole_coupling_size_MHz": 4.02, "highest_NQR_line_MHz": 2.01}, "In1": {"Vzz_1e21_V_per_m2": 19.7, "asymmetry": 0.38, "Vzz_axis": "along b", "isotope": "115In", "quadrupole_coupling_size_MHz": 367, "highest_NQR_line_MHz": 60.5}, "In2": {"Vzz_1e21_V_per_m2": -12.8, "asymmetry": 0.67, "Vzz_axis": "along b", "isotope": "115In", "quadrupole_coupling_size_MHz": 238, "highest_NQR_line_MHz": 38.2}}}, "structure": {"cell": {"a": 9.753, "b": 8.64, "c": 5.6}, "sites": [["Ca", "4c", 0, 0.117, 0.25], ["Ni", "8e", 0.274, 0, 0], ["In", "4c", 0, 0.488, 0.25], ["In", "8g", 0.1777, 0.7717, 0.25]], "relaxed_in": "r²SCAN", "starting_structure": "a guess, made by putting other elements into a known structure and scaling its cell"}, "ground_state": {"method": "r²SCAN", "program": "our DFT code", "energy_above_hull_meV_per_atom": 79, "magnetic_order": "none"}, "notes_on_the_results": {"notes": ["By Löwdin's projections, In1's p orbital along the axis of Vzz holds 0.64 electrons, and the two across it 0.82 each on average; In2's p orbital along the axis of Vzz holds 0.90 electrons, and the two across it 0.73 each on average. These counts move charge from anions to cations, so they compare only between sites with like neighbours, and to about 0.03 electron. In our tests an imbalance of under 0.2 electron followed the gradient poorly.", "At Ca and Ni, a coarser mesh of k-points may change the gradient by up to a quarter, or by 0.04 × 10²¹ V/m² where it is small.", "The remaining notes are on the crystal's structure and ground state.", "The crystal's relaxation moved far from the starting structure."]}, "run_times": {"this_property": ["Our DFT code, r²SCAN single point with electric field gradients (12 atoms, 800 k-points): 18 s on 16 vCPUs (AMD EPYC).", "Our DFT code, r²SCAN single point with electric field gradients (12 atoms, 360 k-points): 39 s on 4 vCPUs (AMD EPYC).", "Our DFT code, r²SCAN single point (12 atoms, 360 k-points): 53 s on 4 vCPUs (AMD EPYC).", "Together these used 11 vCPU-minutes."]}}